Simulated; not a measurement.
{"conductor": "RuAl (CsCl type)", "grain_boundary": "asymmetric 52.2° boundary (3 -4 0)/(2 -11 10) (Σ75)", "guest": "O", "series": ["O at the asymmetric 52.2° boundary (3 -4 0)/(2 -11 10) (Σ75) of RuAl (CsCl type)", "1.5 guests per nm² at the asymmetric 52.2° boundary (3 -4 0)/(2 -11 10) (Σ75) of RuAl (CsCl type)"], "method_of_the_energies": "Plane-wave PAW DFT in our DFT code, at 0 K, without vibrations or spin–orbit coupling. The periodic cell has 314 atoms, and two boundaries about 16 Å apart, which an inversion makes alike. r²SCAN relaxed its atoms (to 0.015 eV/Å, on a coarser mesh, and without the program's test for saddles) and its third vector. The energies are single points on a mesh of 16 k-points in the whole zone, in a single layer along the normal, with a Gaussian smearing of 0.15 eV extrapolated to none, and with the search for lower electronic states on. Those in PBEsol and RPBE are on r²SCAN's structures, scaled evenly to each method's own bulk volume. The plane waves fade out smoothly around 540 eV in r²SCAN, 510 eV in PBEsol and 510 eV in RPBE. The segregation energy is the mean cost of moving a guest to the boundary from the perfect crystal, so a negative one favours the boundary. In the perfect crystal the guest is taken as an added atom, and has the lowest of 1 form that r²SCAN relaxed, in holes that a learned potential proposed. That cell is fixed, and has 144 sites and 70 k-points. Any of the host's formula units that are gained or lost count at the bulk's energy. The clean boundary has the same cutoffs and k-points.", "method_of_the_resistance": "Landauer transmission at zero bias between two semi-infinite perfect crystals, from plane-wave PAW DFT in our DFT code, in r²SCAN, PBEsol and LAK (the meta-GGA of Lebeda, Aschebrock and Kümmel), all on one structure. The junction's potential comes from a slab of 460 atoms, with about 15 Å or more of each crystal, k-points that span 38 Å or more, a Gaussian smearing of 0.1 eV and no search for lower electronic states. Each crystal's potential comes from a bulk run of its own. The plane waves fade out smoothly around 540 eV in r²SCAN, 510 eV in PBEsol and 570 eV in LAK. The conductance per area, G, is averaged over the electrons' energies at 300 K, with the atoms at rest, and is summed over 50 inequivalent k-points in r²SCAN, on a fixed mesh of 12×8. With G₁ and G₂ the perfect crystals' ballistic conductances, the specific resistance is 1/G − (1/G₁ + 1/G₂)/2, a formula that takes the arriving electrons' directions to be randomised. 1 fΩ m² is 10⁻¹⁵ Ω m². The junction is one boundary of the periodic cell, cut midway to the next on each side, and not relaxed again. The program's second, refined self-consistent run was left out.", "structure_found_by": "The clean boundary is the lowest that r²SCAN relaxed after a search on learned potentials. Each of its repeats was given 2 guests. 4 independent searches, and one more from their best, made 8,379 trials on the learned NEP89 and PET-MAD-XS, many with annealing, that varied the guests' places and the host's atoms. The learned PET-MAD ranked the best, and another learned potential annealed the lowest again. r²SCAN relaxed 9 candidates, and this is the lowest that ended soundly, as the relaxation's mesh ranked them. No larger repeat was tried, and the search kept the boundary to a layer about 10 Å thick. The host could rebuild, so the added resistance includes any change of the host's own form, and the segregation energy any gain that the clean boundary's search had missed.", "tests": "For three lone O and C atoms at such boundaries in Ru and Cu, finer meshes at the boundary changed the segregation energy by at most 0.025 eV (2.5%). A finer sum over k-points, with 15 Å of each crystal in place of 11, changed the added resistance by at most 3% of itself. Thicker grains weren't tested with a guest. Without one, grains about 1.7 times as thick changed the resistance by 7% in MoSi2, by 4% in Cu and by under 2% in seven other conductors. On 15 ordered grain boundaries in 11 conductors, 25 Å of each crystal in the slab changed the resistance by at most 0.5%. As a second code, SIESTA with TBtrans repeated 21 of our smaller general boundaries and faults in PBEsol, on the same structures and by the same formula. Of those, 9 had guests, and all were drawn at random. Our DFT code's whole resistance differed from SIESTA's by a median 0.9%, and by at most 19%.", "lab_check": "We found no usable measurement of what a known amount of an impurity adds to a boundary's resistance. On elemental metals' clean boundaries this method missed its lab check, as in earlier studies, since real polycrystals resisted up to several times as much. These energies haven't been compared with measurements.", "geometry": {"chosen": "At random, from the boundaries with unlike planes on the two sides that fit a small periodic cell, are turned by over 15° and lie over 10° from a symmetric one, leaving out those near Σ3 to Σ11. It stands for a general boundary, but isn't a draw from a real film's.", "lower grain": {"plane": "(3 -4 0)", "along_x": "[0 0 -1]"}, "upper grain": {"plane": "(2 -11 10)", "along_x": "[-1 -2 -2]"}, "disorientation_deg": 52.2, "that_smallest_equivalent_rotation's_axis_from_the_boundary's_normal_deg": 90, "sigma": 75, "largest_strain_of_either_grain_in_the_plane_percent": 0.0, "r²SCAN_lattice_constants_A": [2.983, 2.983, 2.983]}, "guests_per_nm2": 1.5, "segregation_energy_eV": {"r²SCAN": -1.82, "PBEsol": -1.86, "RPBE": -1.84}, "resistance": {"r²SCAN": {"specific_resistance_fOhm_m2": 1.51, "conductance_per_fOhm_m2": 0.4452, "perfect_crystal's_ballistic_conductance_per_fOhm_m2": {"lower grain": 1.36, "upper grain": 1.36}, "percent_of_channels_reflected": {"lower grain": 67.2, "upper grain": 67.3}, "percent_that_must_reflect_for_want_of_a_channel_at_the_same_wavevector_of_this_cell": {"lower grain": 4.0, "upper grain": 4.0}, "change_in_the_resistance_on_every_other_k_point_percent": -0.2}, "PBEsol": {"specific_resistance_fOhm_m2": 1.44, "conductance_per_fOhm_m2": 0.4598, "perfect_crystal's_ballistic_conductance_per_fOhm_m2": {"lower grain": 1.36, "upper grain": 1.37}, "percent_of_channels_reflected": {"lower grain": 66.2, "upper grain": 66.3}, "percent_that_must_reflect_for_want_of_a_channel_at_the_same_wavevector_of_this_cell": {"lower grain": 4.0, "upper grain": 4.0}, "change_in_the_resistance_on_every_other_k_point_percent": -0.2}, "LAK": {"specific_resistance_fOhm_m2": 1.59, "conductance_per_fOhm_m2": 0.4288, "perfect_crystal's_ballistic_conductance_per_fOhm_m2": {"lower grain": 1.35, "upper grain": 1.36}, "percent_of_channels_reflected": {"lower grain": 68.3, "upper grain": 68.5}, "percent_that_must_reflect_for_want_of_a_channel_at_the_same_wavevector_of_this_cell": {"lower grain": 4.0, "upper grain": 4.0}, "change_in_the_resistance_on_every_other_k_point_percent": 0.5}}, "its_range_across_methods_as_percent_of_their_mean": 10.1, "resistivity_that_one_such_boundary_across_a_line_every_10_nm_would_add_uOhm_cm": {"r²SCAN": 15.1, "PBEsol": 14.4, "LAK": 15.9}, "the_clean_boundary": {"r²SCAN_energy_J_m2": 1.7, "specific_resistance_fOhm_m2": {"r²SCAN": 1.34, "PBEsol": 1.28, "LAK": 1.41}}, "added_resistance": {"fOhm_m2": {"r²SCAN": 0.17, "PBEsol": 0.162, "LAK": 0.182}, "as_percent_of_the_clean": {"r²SCAN": 12.7, "PBEsol": 12.7, "LAK": 12.9}, "agreement": "Every method has the resistance rise.", "fOhm_m2_on_every_other_k_point": {"r²SCAN": 0.177, "PBEsol": 0.167, "LAK": 0.189}}, "the_boundary": {"about": "In r²SCAN, against the perfect crystal with as many atoms. An atom is disturbed if its dozen or so nearest neighbours lie, as a root mean square, over 0.26 Å from their places on either side, where one of the wrong element counts as missing. Those counts, the distances and the holes are of the host's atoms alone. A guest's neighbours reach to 1.25 times its shortest bond to another element, allowing for the atoms' sizes.", "guests": [{"height_over_the_boundary's_plane_A": 0.9, "neighbours_A": [["Al", 1.78], ["Al", 1.84], ["Ru", 2.13], ["Ru", 2.14]], "Voronoi_volume_A3": 11.8, "Bader_charge_e": -1.5}, {"height_over_the_boundary's_plane_A": 0.0, "neighbours_A": [["Al", 1.83], ["Al", 1.84], ["Ru", 2.15], ["Al", 2.17], ["Ru", 2.21]], "Voronoi_volume_A3": 10.7, "Bader_charge_e": -1.6}], "the_guest_in_the_bulk": {"sort": "an added atom", "neighbours_A": [["Al", 1.81], ["Al", 1.81], ["Ru", 2.16], ["Ru", 2.16], ["Ru", 2.16], ["Ru", 2.16]], "Voronoi_volume_A3": 8.4, "Bader_charge_e": -1.46}, "with_the_guests": {"repeat's_area_A2": 133.5, "excess_volume_A3_per_A2": 0.41, "disturbed_atoms_per_nm2": 36.7, "thickness_of_their_layer_A": 6.2, "change_in_pairs_within_2.78_A_per_nm2": {"Al–Al": 5.2, "Al–Ru": -32.2, "Ru–Ru": 9.7}, "shortest_distances_A": {"Al–Al": {"here": 2.5, "in_the_bulk": 2.98}, "Al–Ru": {"here": 2.37, "in_the_bulk": 2.58}, "Ru–Ru": {"here": 2.38, "in_the_bulk": 2.98}}, "roomiest_hole's_distance_to_its_atoms_A": {"here": 2.24, "in_the_bulk": 1.67}}, "clean": {"repeat's_area_A2": 133.5, "excess_volume_A3_per_A2": 0.36, "disturbed_atoms_per_nm2": 35.2, "thickness_of_their_layer_A": 5.2, "change_in_pairs_within_2.78_A_per_nm2": {"Al–Al": 6.7, "Al–Ru": -33.0, "Ru–Ru": 10.5}, "shortest_distances_A": {"Al–Al": {"here": 2.46, "in_the_bulk": 2.98}, "Al–Ru": {"here": 2.38, "in_the_bulk": 2.58}, "Ru–Ru": {"here": 2.37, "in_the_bulk": 2.98}}, "roomiest_hole's_distance_to_its_atoms_A": {"here": 2.21, "in_the_bulk": 1.67}}}, "structure": {"repeat_in_the_plane_A": [[8.9491, 0.0, 0.0], [-2.983, 14.9152, 0.0]], "lower_crystal": {"fills_the_heights_below_A": -0.149, "vectors_A": [[-2.983, 0.0, 0.0], [0.0, -14.9152, 0.0], [0.0, -4.1763, 0.5966]], "atoms_A": [["Ru", 4.475, 7.458, 0.0], ["Al", 2.983, 9.546, -0.298]]}, "atoms_between_A": [["Ru", 4.477, 7.454, -0.008], ["Ru", -1.492, 7.458, 0.0], ["Ru", 1.489, 7.461, 0.008], ["Al", 2.975, 5.367, 0.249], ["Al", 5.971, 5.362, 0.251], ["Al", 0.001, 5.367, 0.264], ["Ru", 1.49, 3.284, 0.618], ["Ru", 7.462, 3.285, 0.619], ["Ru", 4.463, 3.288, 0.621], ["Al", -0.007, 1.196, 0.917], ["Al", 2.973, 1.199, 0.925], ["Al", 5.968, 1.203, 0.926], ["Ru", 1.49, 14.02, 1.166], ["Ru", -1.495, 14.017, 1.176], ["Ru", 4.468, 14.02, 1.178], ["Al", -0.002, 11.924, 1.431], ["Al", 5.953, 11.93, 1.465], ["Al", 2.995, 11.929, 1.471], ["Ru", -1.494, 9.844, 1.83], ["Ru", 1.5, 9.844, 1.832], ["Ru", 4.486, 9.846, 1.833], ["Al", 3.012, 7.758, 2.091], ["Al", 0.004, 7.757, 2.096], ["Al", 5.963, 7.754, 2.096], ["Ru", 4.481, 5.645, 2.331], ["Ru", 1.507, 5.663, 2.343], ["Ru", 7.454, 5.655, 2.345], ["Al", 5.971, 3.57, 2.719], ["Al", 0.001, 3.58, 2.723], ["Al", 2.958, 3.572, 2.73], ["Ru", 1.465, 1.492, 3.017], ["Ru", 4.462, 1.501, 3.021], ["Ru", 7.447, 1.489, 3.033], ["Al", -0.006, 14.327, 3.25], ["Al", 2.959, 14.319, 3.256], ["Al", 5.947, 14.309, 3.257], ["Ru", 1.46, 12.213, 3.51], ["Ru", -1.479, 12.211, 3.518], ["Ru", 4.477, 12.22, 3.571], ["Al", 0.013, 10.141, 3.953], ["Al", 3.012, 10.155, 3.96], ["Al", 5.971, 10.151, 3.968], ["Ru", 1.538, 8.082, 4.167], ["Ru", -1.485, 8.072, 4.178], ["Ru", 4.5, 8.066, 4.217], ["Al", 0.013, 5.964, 4.347], ["Al", 3.039, 5.952, 4.376], ["Al", 5.954, 5.948, 4.385], ["Ru", 4.456, 3.87, 4.807], ["Ru", 7.457, 3.881, 4.822], ["Ru", 1.465, 3.896, 4.861], ["Al", 2.939, 1.841, 5.125], ["Al", 5.944, 1.824, 5.15], ["Al", -0.048, 1.822, 5.166], ["Ru", -1.519, 14.655, 5.32], ["Ru", 1.443, 14.669, 5.352], ["Ru", 4.435, 14.605, 5.371], ["Al", 2.861, 12.556, 5.473], ["Al", 6.088, 12.53, 5.543], ["Al", -0.04, 12.525, 5.563], ["Ru", -1.459, 10.441, 6.089], ["Ru", 1.531, 10.484, 6.096], ["Ru", 4.508, 10.502, 6.169], ["Al", 0.081, 8.389, 6.208], ["Al", 3.047, 8.391, 6.32], ["Al", 6.004, 8.377, 6.321], ["Ru", 1.554, 6.253, 6.378], ["Ru", 7.511, 6.24, 6.401], ["Ru", 4.535, 6.22, 6.514], ["Al", 5.935, 4.147, 6.87], ["Al", 2.96, 4.157, 6.946], ["Al", -0.024, 4.16, 7.007], ["Al", 8.881, 0.01, 7.307], ["Al", 2.887, 0.106, 7.325], ["Ru", 4.376, 2.168, 7.325], ["Ru", 1.372, 2.099, 7.356], ["Al", 5.908, 0.091, 7.369], ["Ru", 4.412, 12.698, 7.453], ["Ru", 7.374, 2.15, 7.462], ["Ru", 1.468, 12.907, 7.613], ["Ru", -1.489, 12.903, 7.756], ["Al", 0.067, 10.773, 8.169], ["Al", 0.108, 6.55, 8.294], ["Al", 6.104, 10.634, 8.312], ["Al", 2.993, 10.653, 8.317], ["Al", 3.062, 6.518, 8.374], ["Al", 6.152, 6.498, 8.385], ["Ru", -1.296, 8.565, 8.417], ["Ru", 1.548, 8.559, 8.461], ["Ru", 4.597, 8.564, 8.558], ["O", 0.296, 4.884, 9.03], ["Ru", 3.083, 13.497, 9.479], ["Ru", 5.603, 12.966, 9.509], ["Ru", 1.025, 0.152, 9.55], ["Ru", 5.01, 1.263, 9.596], ["Ru", 4.082, 4.429, 9.598], ["Al", 2.594, 2.296, 9.625], ["Al", 0.438, 14.087, 9.643], ["Al", 7.489, 0.754, 9.692], ["Ru", -0.022, 2.881, 9.748], ["Al", 6.422, 3.376, 9.771], ["O", 0.361, 11.135, 9.953], ["Al", 1.626, 5.007, 10.299], ["Ru", 7.631, 5.646, 10.327], ["Ru", 2.795, 7.233, 10.615], ["Ru", 6.695, 8.551, 10.678], ["Al", 0.275, 7.836, 10.686], ["Al", 5.173, 6.513, 10.69], ["Ru", 1.885, 9.917, 10.833], ["Al", 4.303, 9.219, 10.989], ["Ru", 5.856, 11.241, 11.132], ["Al", -0.744, 10.49, 11.186], ["Al", 3.45, 11.94, 11.384], ["Ru", 1.022, 12.549, 11.402], ["Al", -1.477, 13.357, 11.526], ["Ru", 4.971, 14.079, 11.649], ["Ru", 2.982, 0.552, 11.664], ["Al", 2.456, 14.707, 11.722], ["Al", 0.483, 1.295, 11.82], ["Al", 4.464, 2.621, 11.855], ["Ru", 6.928, 1.922, 11.874], ["Ru", 2.004, 3.31, 12.0], ["Al", -0.508, 3.984, 12.202], ["Ru", 5.915, 4.68, 12.232], ["Al", 3.412, 5.397, 12.412], ["Ru", 0.885, 6.105, 12.474], ["Al", 7.324, 6.827, 12.629], ["Ru", 4.824, 7.523, 12.861], ["Al", 2.327, 8.243, 12.885], ["Ru", -0.139, 8.882, 12.95], ["Al", 6.35, 9.568, 13.149], ["Ru", 3.882, 10.279, 13.197], ["Al", 1.396, 10.94, 13.311], ["Ru", -1.088, 11.672, 13.361], ["Al", 5.395, 12.347, 13.515], ["Ru", 2.929, 13.068, 13.591], ["Al", 0.447, 13.763, 13.615], ["Ru", -2.059, 14.465, 13.731], ["Al", 7.378, 0.281, 13.886], ["Ru", 4.908, 0.963, 13.902], ["Al", 2.433, 1.628, 13.969], ["Ru", -0.039, 2.338, 14.083], ["Al", 6.416, 3.02, 14.186], ["Ru", 3.927, 3.705, 14.235], ["Al", 1.434, 4.417, 14.353], ["Ru", 7.881, 5.115, 14.488], ["Al", 5.399, 5.772, 14.603], ["Ru", 2.892, 6.509, 14.72], ["Al", 0.397, 7.196, 14.821], ["Ru", 6.861, 7.883, 14.971], ["Al", 4.361, 8.62, 15.133], ["Ru", 1.873, 9.28, 15.172], ["Al", -0.605, 9.976, 15.274], ["Ru", 5.868, 10.677, 15.402], ["Al", 3.384, 11.364, 15.485], ["Ru", 0.895, 12.064, 15.538], ["Al", -1.582, 12.759, 15.645], ["Ru", 4.888, 13.466, 15.766], ["Al", 2.403, 14.158, 15.827]], "upper_crystal": {"fills_the_heights_above_A": 15.877, "vectors_A": [[-8.9491, 0.0, 0.0], [2.983, -14.9152, 0.0], [3.9774, 1.3921, 0.1989]], "atoms_A": [["Ru", 7.872, -1.453, 15.727], ["Al", 5.386, -0.757, 15.827]]}}, "run_times": ["search for the boundary's low forms, on the learned potentials NEP89, PET-MAD-XS and PET-MAD, 5 runs: 7,591 to 7,689 s each on 32 vCPUs (AMD EPYC, Intel Xeon).", "anneals by molecular dynamics, and relaxations with a learned potential, and not DFT (314 atoms): 586 s on one shared H100.", "r²SCAN relaxation of a form of the boundary, in our DFT code, 9 runs (314 atoms): 16 to 23 s each on one H200.", "r²SCAN single points of the grains' perfect crystals, in our DFT code, 2 runs (2 atoms): 7 to 11 s each on one H200.", "r²SCAN relaxation of the clean boundary, in our DFT code (310 atoms): 16 s on one H200.", "relaxations of the guest in the perfect crystal's holes, on the learned potential PET-MAD (145 atoms): 108 s on 32 vCPUs (AMD EPYC).", "r²SCAN relaxation of the guest in the perfect crystal, in our DFT code (145 atoms): 10 s on one H200.", "r²SCAN single point of the perfect supercell, in our DFT code, 2 runs (144 atoms): 10 to 57 s each on one H200.", "r²SCAN single point of the guest in the perfect crystal, in our DFT code (145 atoms): 59 s on one H200.", "PBEsol relaxation of the bulk, in our DFT code (2 atoms): 6 s on 16 vCPUs (AMD EPYC).", "PBEsol single point of the guest in the perfect crystal, in our DFT code (145 atoms): 39 s on one H200.", "PBEsol single point of the perfect supercell, in our DFT code (144 atoms): 30 s on one H200.", "RPBE relaxation of the bulk, in our DFT code (2 atoms): 6 s on 16 vCPUs (AMD EPYC).", "RPBE single point of the guest in the perfect crystal, in our DFT code (145 atoms): 38 s on one H200.", "RPBE single point of the perfect supercell, in our DFT code (144 atoms): 30 s on one H200.", "r²SCAN single point of the bicrystal with its guests, in our DFT code (314 atoms): 152 s on one H200.", "PBEsol single point of the bicrystal with its guests, in our DFT code (314 atoms): 69 s on one H200.", "PBEsol single points of the grains' perfect crystals, in our DFT code (2 atoms): 10 s on one H200.", "RPBE single point of the bicrystal with its guests, in our DFT code (314 atoms): 72 s on one H200.", "RPBE single points of the grains' perfect crystals, in our DFT code (2 atoms): 10 s on one H200.", "r²SCAN single point of the bicrystal, in our DFT code (310 atoms): 264 s on one H100.", "PBEsol single point of the bicrystal, in our DFT code (310 atoms): 63 s on one H200.", "RPBE single point of the bicrystal, in our DFT code (310 atoms): 69 s on one H200.", "r²SCAN transmission in our DFT code (460 atoms): 810 s on one H100.", "PBEsol transmission in our DFT code, 2 runs (458 to 460 atoms): 360 to 364 s each on one H200.", "LAK transmission in our DFT code, 2 runs (458 to 460 atoms): 441 to 446 s each on one H200.", "r²SCAN transmission in our DFT code (458 atoms): 410 s on one H200.", "r²SCAN relaxation of the boundary with its guests taken out again, in our DFT code (310 atoms): 20 s on one H200."]}